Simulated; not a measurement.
{"formula": "La3GaO", "space_group": "Pm-3m", "property": "relaxed structure and formation energy", "method": {"name": "r²SCAN+rVV10", "program": "dft", "known_error": "On compounds with a large volume per atom in our tests, it missed measured formation enthalpies by 0.06 eV per atom and volumes by 1.7% on average. Its competing phases and elements may have used one too. Put on one zero, their energies agreed within 0.13 meV per atom in nine of ten, but about one magnetic run in fifty ended in another state."}, "notes": ["A learned potential took the relaxation's first steps, and DFT finished it. No distortion of lower symmetry was looked for, except any that an order of spins or orbitals brings, so the crystal may be unstable against one.", "The hull is built from a list of measured and predicted phases of these elements, in the same method. Most of those were relaxed by a learned potential and then loosely by DFT, which in a few left the potential's cell as it was.", "The states at the Fermi level are averaged over about 0.1 eV.", "The formation energy is relative to double hcp La, α-Ga and O₂ molecules.", "Our list of phases has no other structure of this formula, so none was compared."], "values": {"formation_energy_eV_per_atom": -1.551, "energy_above_hull_meV_per_atom": 1, "cohesive_energy_eV_per_atom": 5.27, "band_gap_eV": 0.0, "states_at_fermi_level_per_eV_per_atom": 0.54, "unenhanced_sommerfeld_coefficient_mJ_per_K2_per_mol_of_atoms": 1.26, "density_g_per_cm3": 6.73, "volume_Å3_per_atom": 24.8, "magnetic_order": "none", "list_of_orders": [{"order": "parallel spins", "energy_meV_per_magnetic_atom": -2.6}, {"order": "no moments", "energy_meV_per_magnetic_atom": 0}], "dimensions_of_bonding": 3, "is_polar": false, "nearest_neighbours_Å": {"La–O": 2.49, "La–Ga": 3.53}, "neighbours": {"La": "2 O at 2.49 Å (180° apart), 8 La at 3.53 Å and 4 Ga at 3.53 Å", "Ga": "12 La at 3.53 Å [cuboctahedron]", "O": "6 La at 2.49 Å [OLa₆ octahedron]"}, "lowest_mixture_of_other_formulas": [{"formula": "LaO", "space_group": "Fm-3m", "share_of_atoms": 0.4, "formation_energy_eV_per_atom": -3.13, "structure_is_from": "the Materials Project"}, {"formula": "La3Ga2", "space_group": "C2/c", "share_of_atoms": 0.333, "formation_energy_eV_per_atom": -0.59, "structure_is_by_analogy": true}, {"formula": "La3Ga", "space_group": "P2_1/c", "share_of_atoms": 0.267, "formation_energy_eV_per_atom": -0.387, "structure_is_from": "our own calculations"}], "energy_above_that_mixture_meV_per_atom": 1}, "structure": {"cell": {"a": 4.986}, "sites": [["La", "3c", 0, 0.5, 0.5], ["Ga", "1a", 0, 0, 0], ["O", "1b", 0.5, 0.5, 0.5]], "relaxed_in": "r²SCAN+rVV10", "before_relaxation": {"source": "a calculated one, made by putting other elements into a structure from the Materials Project or the Crystallography Open Database and relaxing it with the learned potential PET-OMat", "space_group": "Pm-3m", "cell": {"a": 5.015}, "sites": [["La", "3c", 0, 0.5, 0.5], ["Ga", "1a", 0, 0, 0], ["O", "1b", 0.5, 0.5, 0.5]]}}, "notes_on_the_results": {"notes": ["The relaxed crystal is itself among the listed phases, one built by analogy with a form of La₃AlO.", "This is the lowest state found from six collinear starts. The list's distances and energies, per La, are from rougher runs with fewer k-points, on the structure relaxed from parallel spins. With the two compared states relaxed and with the full k-points, the lowest of them loses its moments."]}, "run_times": {"relaxation_and_ground_state": ["The learned potential PET-MAD, first guess at the structure, which DFT may not use (5 atoms): 11 s on 4 vCPUs (AMD EPYC).", "r²SCAN+rVV10 single point, 18 runs: from 6 s (5 atoms, 256 k-points, light settings) to 19 s (10 atoms, 128 k-points, spin-polarised, light settings) on 4 vCPUs (AMD EPYC), summing to 3.5 min.", "r²SCAN+rVV10 relaxation, 2 runs (5 atoms, 500 k-points, spin-polarised, 4 steps): 7 to 9 s each on 16 vCPUs (AMD EPYC).", "r²SCAN+rVV10 single point with band energies (5 atoms, 500 k-points, bands at 100 k-points): 8 s on 4 vCPUs (AMD EPYC).", "Together these used 19 vCPU-minutes."]}}